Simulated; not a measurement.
{"formula": "Mg3Bi2", "space_group": "P-3m1", "property": "the elastic constants, and the bulk, shear and Young's moduli", "method": {"name": "small strains, starting from the crystal as relaxed in LDA", "program": "our DFT code", "run_in": "LDA", "as_run": ["Our DFT code strained the relaxed crystal, in LDA."], "in_general": "The cell is strained slightly along each independent direction, its atoms are relaxed, and the elastic constants are read from the stresses, in the ground state's own method and magnetic order. The moduli are Hill's means for a dense polycrystal at 0 K. They say how a perfect crystal gives at first, and nothing of when it yields or breaks. Our DFT code, VASP or ABINIT gives the forces and stresses, and our own scripts fit the constants to them. Outside our DFT code they also relax the atoms, and they correct VASP's stress for its cutoff."}, "notes": ["Our DFT code strained the relaxed crystal, in LDA."], "values": {"bulk_modulus_in_GPa": 43, "shear_modulus_in_GPa": 18, "Young's_modulus_in_GPa": 46}, "structure": {"cell": {"a": 4.604, "c": 7.269}, "sites": [["Mg", "1a", 0, 0, 0], ["Mg", "2d", "1/3", "2/3", 0.3717], ["Bi", "2d", "1/3", "2/3", 0.7805]], "relaxed_in": "LDA", "starting_structure": "a calculated one from the Materials Project"}, "notes_on_the_results": {"notes": ["Elastic constants in GPa (atoms relaxed under strains of about 2%, x along a and y in the plane of a and b): C₁₁ = 68.8, C₁₂ = 36.8, C₁₃ = 23.8, C₃₃ = 77.0, C₄₄ = 16.2, C₁₄ = −3.7.", "A polycrystal, by Hill's mean: bulk modulus 42.6 GPa, shear modulus 17.6 GPa, Young's modulus 46.3 GPa, Poisson's ratio 0.32."]}, "run_times": {"this_calculation": ["Our DFT code, LDA relaxation in a fixed cell for the elastic constants, 4 runs (5 atoms, 2,250 k-points): from 16 s (3 steps) to 37 s (4 steps) on 16 vCPUs, summing to 94 s."]}}